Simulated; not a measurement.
{"formula": "Sc5Sn3", "space_group": "P6_3/mcm", "property": "optical response and colour of a metal", "method": {"name": "r²SCAN", "program": "dft", "known_error": "In our tests on 21 metals, its reflectance near 633 nm missed the measured one by 4 percentage points in the median, but by 19 to 28 in copper, TiN and AuAl₂, and in an earlier test by 38 in VN."}, "notes": ["The spectrum is that of independent particles, without local fields or spin–orbit coupling. The free electrons' damping isn't calculated, but taken as 0.1 eV. The transitions between bands are smeared by 0.1 eV, and their lifetimes, which would smooth peaks and dips, are left out.", "A reflectance is a flat surface's at normal incidence, and the colour is that of its mirror reflection in daylight. They and ε are means over polarisations. The film is free-standing and has that mean ε, and the sunlight is AM1.5G. The sphere is far smaller than the wavelength, and a value for a range is a mean over photon energy.", "The lowest plasmon is taken as the first energy at which ε₁ rises through zero with an ε₂ under 2, or under 5 if that zero is sharp. The strongest peak of energy loss can lie far higher. Over 8 eV ε₁ often grazes zero, so the plasmon can be many eV wide, and another zero could have counted. Its energy hasn't been tested against measurement."], "values": {"unscreened_plasma_energy_of_free_electrons_eV": 1.67, "polarisation_of_plasmon_and_onset": "none, as they are those of the mean ε", "lowest_plasmon_eV": 14.36, "interband_onset_eV": null, "reflectance_percent": {"450 nm": 48, "550 nm": 48, "633 nm": 55, "650 nm": 55}, "permittivity_at_633_nm": {"ε1": -0.58, "ε2": 21}, "interband_ε2": {"0.5 eV": 27, "0.75 eV": 21, "1 eV": 20, "1.25 eV": 22, "1.5 eV": 28, "2 eV": 20, "3 eV": 8.3, "5 eV": 12}, "plasmonic_quality_−ε1/ε2_at_633_nm": 0.03, "colour_CIELAB": {"L*": 76, "a*": 3, "b*": 2, "C*": 4}, "sunlight_absorbed_by_an_opaque_piece_percent": 49, "daylight_through_a_10_nm_film_percent": 28, "width_of_hyperbolic_range_eV": 0.0, "absorption_of_a_small_sphere_in_water_um2_per_um3": {"400 to 700 nm": 19, "700 to 1350 nm": 4.1}, "mean_interband_ε2_from_800_to_2500_nm": 23}, "structure": {"cell": {"a": 8.424, "c": 6.094}, "sites": [["Sc", "4d", "1/3", "2/3", 0], ["Sc", "6g", 0.2372, 0, 0.25], ["Sn", "6g", 0.606, 0, 0.25]], "relaxed_in": "r²SCAN", "starting_structure": "a measured one from the Crystallography Open Database"}, "ground_state": {"method": "r²SCAN", "program": "dft", "energy_above_hull_meV_per_atom": 0, "magnetic_order": "none"}, "notes_on_the_results": {"notes": ["The mean ε₁ first rises through zero at 0.32 eV, but with an ε₂ of 45 that is too damped to count as a plasmon. The lowest zero that is sharp, or has little loss, is the plasmon at 14.36 eV.", "Up to 8 eV, the mean ε₂ of the transitions between bands has local peaks of 29 at 1.6 eV and 13 at 4.9 eV. It is already over 1 at 0.3 eV, the lowest energy that is looked at, so no onset is given. A clear window, in which it stays under 1 just above the plasmon, is looked for only where the plasmon lies under 5 eV.", "At 633 nm, by axis, ε is −1.6 + 17i across c and 1.5 + 30i along c. Depending on the polarisation, it reflects 53% across c and 59% along c, a contrast of 6 points.", "Between 0.5 and 5 eV, a small sphere of it in water absorbs with its most prominent peak at 4.52 eV, where its cross-section for each volume is 39 μm² per μm³ and ε is 0.52 + 7.3i for the polarisation that absorbs most. The sphere's plasmon needs ε₁ near −3.5 and a small ε₂.", "From 2.08 eV to 2.58 eV, ε₁ is negative for one polarisation and positive for another, and that is the widest of several such stretches. But to count as hyperbolic it has to be larger in size than ε₂ in both, and no such range is 0.05 eV wide. Within that stretch it comes nearest at 2.22 eV, where ε is 2.2 + 13i across c and −3.2 + 19i along c."]}, "run_times": {"this_property": ["r²SCAN single point with independent-particle optics (16 atoms, 175 k-points, 155 empty bands): 31 min on 4 vCPUs (AMD EPYC)."]}}